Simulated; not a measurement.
{"material": "amorphous SiO₂/largely crystalline HfO₂ with an oxide layer of 75% V and 25% Be", "family": "dipole layers between amorphous silica and largely crystalline hafnia", "design": {"dopant": "Be", "codopant": "V", "share": 75}, "added_cations_1e14_per_cm2": {"Be": 1.81, "V": 5.44}, "method": "Learned potentials made this structure. NEP89 quenched the two films, and PET-MAD relaxed them, and then, with every mass set to 25 u, melted the middle of the stack at 5000 K, held it at 3200 K for 4.5 ps, cooled it to 1400 K in 9 ps and then to 100 K, and relaxed it. r²SCAN at 500 eV (PAW, Γ point, dipole correction) then relaxed it for up to 12 steps, towards 0.12 eV/Å. Atoms tagged 0 stayed where the potentials put them, and those tagged 2 moved as one body. The undoped stacks' and crystalline oxides' values were calculated beforehand in the DFT code, with the same PAW files. A threshold shift is the vacuum step of a blank, which is the same stack with a layer of HfO₂, less this stack's.", "check_against_measurements": "This method missed its check: for six elements, differences between mean shifts were 0.32 V off, where 0.25 was allowed and predicting no change gives 0.44. That supports a large change's direction, and not its size. The other quantities are unchecked. No measured shift was compared for Be. No measured shift was compared for V.", "limits": "There is no silicon channel, gate metal or fixed charge, and the layer was put at the interface by hand. The potentials have no explicit long-range electrostatics. PET-MAD's energies favour large dipoles more than r²SCAN's do, so it probably exaggerates differences between layers. The slab's free faces can set its gap. The melt's height is fixed by an assumed volume for each oxide, which the added thickness mostly repeats.", "note": "This is one small glass. Its step scatters from glass to glass by 0.6 to 1.2 V, depending on the layer, so only the mean of many is a prediction. A state's shares are as the DFT code divides it among the atoms, and another division would give other shares.", "zero_of_the_shifts": "The blank only adds HfO₂ to HfO₂, which should shift nothing, yet its vacuum step lies 0.26 ± 0.05 V from that of the stack with no layer, for an unknown cause. So the zero of these shifts is unsure by about that much, and those from the blank were mostly more negative than the measured ones.", "threshold_shift_of_all_cells_V": {"mean": 0.0, "standard_error": 0.072, "cells": 127, "mean_from_the_stack_with_no_layer": 0.265}, "r2SCAN": {"vacuum_step_hafnia_less_silica_eV": -1.398, "slab_gap_eV": 1.098, "highest_filled_state_shares": {"O": 0.95, "Si": 0.0, "Hf": 0.05, "V": 0.01, "Be": 0.0}, "lowest_empty_state_shares": {"O": 0.25, "Si": 0.0, "Hf": 0.03, "V": 0.72, "Be": 0.0}, "threshold_shift_V": -0.497, "largest_force_left_eV_per_angstrom": 0.099, "dopants": {"Be": {"effective_coordination_number": 2.71, "oxygen_bond_angstrom": 1.539, "share_of_its_oxygens_on_Si": 0.83, "share_of_its_oxygens_on_Hf": 0.0}, "V": {"effective_coordination_number": 3.94, "oxygen_bond_angstrom": 1.73, "share_of_its_oxygens_on_Si": 0.24, "share_of_its_oxygens_on_Hf": 0.8}}, "Si_O_Si_bridges": 42, "oxygens_on_one_Si": 13, "O_O_bonds": 0}, "structure_from_the_learned_potentials": {"cell_angstrom": [10.5, 10.5, 29.0], "elements": "O O O O Si Si O Si Si Si Si O O Si O O O O Si O O O Si O O O Si Si O Si Si Si Si O O O O Si O O O Si O Si O O O O Si O O O O O O Si Si O Si O O O O O Si O O O O Si O O Hf O O O O O O O O O O O O O O Hf O Hf O Hf O O Hf O O O O O Hf Hf O Hf O O O O O Hf O Hf Hf Hf O Hf O Hf O Hf O O O O O O Hf Hf Hf O Hf O O O Hf Hf Hf O O O O Hf Hf O O V V O O O O V O O Be O O O O O Be O O O O V V O V", "tags": "1110011010111111010010010010010001010111011110111000001101001110101001011121111211222112221122121211212122222221122212121212111222121121211211121111111111111111111111111", "positions_angstrom": [[10.036, 0.804, 14.218], [9.41, 7.521, 10.671], [1.169, 6.179, 10.559], [1.158, 9.436, 7.101], [10.282, 9.322, 7.908], [9.308, 6.544, 13.721], [1.348, 8.645, 11.344], [3.871, 9.848, 6.416], [10.35, 1.538, 12.825], [7.702, 5.45, 6.367], [3.941, 0.15, 9.335], [4.638, 6.671, 11.04], [9.263, 7.409, 15.128], [7.907, 7.317, 11.23], [7.049, 6.289, 10.337], [1.014, 2.628, 13.24], [6.388, 6.367, 6.168], [7.198, 1.043, 10.922], [8.786, 3.986, 8.76], [4.925, 8.612, 6.246], [10.243, 4.566, 9.072], [4.45, 1.598, 8.737], [5.206, 7.167, 6.928], [7.133, 8.734, 11.539], [5.641, 7.363, 8.494], [8.546, 9.056, 5.328], [4.728, 6.63, 12.656], [4.771, 2.083, 7.224], [7.656, 3.997, 5.632], [1.203, 4.782, 9.722], [1.164, 9.407, 5.49], [3.706, 4.853, 7.824], [9.131, 0.048, 5.73], [4.867, 4.976, 9.022], [3.899, 6.18, 6.888], [8.079, 3.439, 10.078], [9.299, 10.493, 7.36], [7.751, 2.46, 11.323], [4.781, 2.277, 13.42], [1.609, 3.579, 10.688], [9.624, 7.906, 7.447], [1.138, 10.091, 10.615], [0.104, 7.017, 12.911], [5.711, 3.667, 13.385], [5.07, 10.014, 10.253], [0.422, 7.996, 5.081], [2.528, 0.26, 10.179], [5.789, 7.652, 13.328], [5.535, 6.3, 9.716], [3.931, 3.467, 6.992], [6.352, 2.299, 7.092], [4.395, 0.877, 6.18], [0.125, 0.099, 5.024], [2.744, 9.601, 5.231], [1.322, 9.007, 14.128], [4.982, 0.707, 13.827], [9.46, 7.758, 5.811], [0.1, 9.702, 9.431], [7.792, 2.586, 6.438], [8.871, 6.288, 5.591], [6.385, 3.694, 14.9], [6.769, 3.422, 12.23], [8.062, 6.564, 12.71], [8.246, 1.367, 5.448], [6.928, 8.894, 13.393], [8.867, 2.793, 7.649], [3.265, 10.34, 17.969], [2.251, 5.004, 8.522], [7.91, 5.144, 7.972], [0.397, 7.336, 11.33], [3.472, 9.816, 8.003], [0.419, 0.554, 11.692], [5.308, 2.632, 16.389], [5.362, 0.729, 15.423], [1.457, 9.477, 23.973], [3.44, 8.747, 15.661], [0.514, 2.976, 20.01], [3.513, 3.228, 16.101], [2.832, 6.233, 20.288], [6.699, 5.978, 23.976], [7.476, 5.889, 16.206], [5.518, 6.303, 19.651], [1.771, 7.726, 22.156], [9.515, 9.481, 23.924], [9.511, 5.986, 23.931], [0.897, 9.32, 16.824], [8.021, 0.402, 18.459], [5.552, 0.729, 23.545], [4.302, 4.236, 21.963], [8.144, 5.982, 22.454], [8.431, 9.028, 20.134], [7.227, 7.611, 19.497], [4.302, 0.729, 21.958], [7.027, 4.231, 22.16], [8.408, 3.795, 16.018], [7.026, 0.73, 22.16], [5.95, 3.754, 17.965], [4.258, 5.989, 23.921], [0.283, 5.901, 20.668], [3.369, 4.249, 18.667], [5.556, 4.23, 23.548], [4.546, 0.518, 19.799], [7.026, 7.73, 22.163], [4.931, 4.292, 19.75], [1.775, 0.729, 22.156], [9.554, 0.73, 21.97], [9.513, 2.48, 23.925], [6.7, 9.48, 23.976], [1.772, 4.232, 22.151], [2.89, 9.478, 22.44], [4.258, 9.481, 23.913], [9.509, 4.435, 19.831], [4.092, 7.833, 19.87], [0.309, 0.728, 23.551], [9.553, 4.232, 21.971], [5.551, 7.73, 23.549], [2.953, 1.861, 20.085], [0.31, 4.229, 23.552], [0.562, 8.025, 19.19], [0.307, 7.727, 23.554], [8.333, 2.813, 20.316], [1.456, 5.975, 23.974], [6.59, 8.402, 17.566], [1.456, 2.482, 23.967], [1.46, 2.11, 17.722], [5.638, 2.362, 20.089], [7.305, 2.258, 18.738], [2.892, 5.98, 22.443], [8.142, 9.48, 22.452], [4.259, 2.481, 23.912], [6.867, 10.318, 16.759], [6.7, 2.48, 23.972], [6.156, 10.35, 13.136], [3.148, 9.538, 20.367], [8.144, 2.48, 22.451], [9.634, 9.47, 18.581], [2.891, 2.482, 22.438], [8.731, 7.452, 17.943], [10.251, 3.178, 15.646], [9.554, 7.727, 21.97], [2.965, 7.658, 18.103], [2.058, 3.934, 17.256], [9.948, 9.491, 14.861], [4.301, 7.728, 21.96], [3.61, 10.358, 13.511], [1.336, 1.696, 19.375], [2.948, 8.808, 14.016], [9.096, 2.367, 12.264], [8.688, 3.842, 17.982], [1.486, 4.87, 13.089], [5.644, 9.156, 19.813], [1.207, 6.495, 19.472], [8.561, 9.176, 13.48], [8.138, 5.909, 20.233], [6.423, 10.225, 10.913], [0.711, 5.268, 18.294], [5.568, 1.036, 17.934], [9.449, 5.012, 14.292], [6.88, 8.777, 15.199], [0.41, 0.27, 19.385], [1.536, 3.63, 12.149], [1.55, 5.07, 15.603], [4.896, 5.065, 13.149], [3.31, 7.293, 13.232], [7.498, 2.03, 16.485], [2.548, 9.065, 17.202], [0.661, 4.264, 14.432], [8.863, 9.674, 16.549], [7.83, 7.493, 16.404]]}, "structure_after_r2SCAN": {"cell_angstrom": [10.5, 10.5, 29.0], "elements": "O O O O Si Si O Si Si Si Si O O Si O O O O Si O O O Si O O O Si Si O Si Si Si Si O O O O Si O O O Si O Si O O O O Si O O O O O O Si Si O Si O O O O O Si O O O O Si O O Hf O O O O O O O O O O O O O O Hf O Hf O Hf O O Hf O O O O O Hf Hf O Hf O O O O O Hf O Hf Hf Hf O Hf O Hf O Hf O O O O O O Hf Hf Hf O Hf O O O Hf Hf Hf O O O O Hf Hf O O V V O O O O V O O Be O O O O O Be O O O O V V O V", "tags": "1110011010111111010010010010010001010111011110111000001101001110101001011121111211222112221122121211212122222221122212121212111222121121211211121111111111111111111111111", "positions_angstrom": [[9.986, 0.716, 14.244], [9.351, 7.48, 10.643], [1.133, 6.154, 10.57], [1.158, 9.436, 7.101], [10.282, 9.322, 7.908], [9.183, 6.479, 13.681], [1.285, 8.619, 11.35], [3.871, 9.848, 6.416], [10.264, 1.462, 12.85], [7.702, 5.45, 6.367], [3.901, 0.162, 9.334], [4.524, 6.649, 10.94], [9.112, 7.314, 15.094], [7.843, 7.285, 11.186], [6.987, 6.228, 10.336], [0.901, 2.587, 13.241], [6.388, 6.367, 6.168], [7.171, 1.021, 10.866], [8.786, 3.986, 8.76], [4.925, 8.612, 6.246], [10.245, 4.554, 9.063], [4.45, 1.598, 8.737], [5.206, 7.167, 6.928], [7.072, 8.698, 11.478], [5.641, 7.363, 8.494], [8.546, 9.056, 5.328], [4.581, 6.571, 12.552], [4.771, 2.083, 7.224], [7.656, 3.997, 5.632], [1.198, 4.766, 9.714], [1.164, 9.407, 5.49], [3.706, 4.853, 7.824], [9.131, 0.048, 5.73], [4.882, 4.939, 8.992], [3.899, 6.18, 6.888], [8.123, 3.431, 10.105], [9.299, 10.493, 7.36], [7.708, 2.43, 11.308], [4.609, 2.196, 13.227], [1.606, 3.555, 10.674], [9.624, 7.906, 7.447], [1.096, 10.073, 10.617], [-0.013, 6.955, 12.884], [5.541, 3.588, 13.265], [4.994, 10.03, 10.293], [0.422, 7.996, 5.081], [2.47, 0.258, 10.16], [5.628, 7.608, 13.199], [5.498, 6.278, 9.682], [3.931, 3.467, 6.992], [6.352, 2.299, 7.092], [4.395, 0.877, 6.18], [0.125, 0.099, 5.024], [2.744, 9.601, 5.231], [1.168, 8.928, 14.03], [4.796, 0.621, 13.636], [9.46, 7.758, 5.811], [0.064, 9.682, 9.439], [7.792, 2.586, 6.438], [8.871, 6.288, 5.591], [6.1, 3.579, 14.818], [6.681, 3.371, 12.186], [7.936, 6.568, 12.682], [8.246, 1.367, 5.448], [6.794, 8.824, 13.292], [8.867, 2.793, 7.649], [2.959, 10.249, 17.881], [2.251, 5.004, 8.522], [7.91, 5.144, 7.972], [0.332, 7.302, 11.318], [3.472, 9.816, 8.003], [0.358, 0.533, 11.687], [4.937, 2.486, 16.242], [5.11, 0.617, 15.241], [0.987, 9.26, 23.852], [3.3, 8.726, 15.502], [0.054, 2.73, 19.913], [3.086, 2.922, 15.99], [2.38, 6.018, 20.132], [6.23, 5.762, 23.854], [7.257, 5.782, 16.012], [5.062, 6.1, 19.51], [1.302, 7.51, 22.035], [9.045, 9.265, 23.802], [9.041, 5.769, 23.809], [0.695, 9.21, 16.649], [7.651, 0.251, 18.366], [5.082, 0.512, 23.423], [3.832, 4.02, 21.842], [7.674, 5.766, 22.332], [7.946, 8.834, 20.048], [6.776, 7.395, 19.368], [3.832, 0.513, 21.837], [6.557, 4.014, 22.039], [8.159, 3.633, 15.93], [6.556, 0.514, 22.038], [5.511, 3.593, 17.836], [3.788, 5.772, 23.8], [-0.178, 5.713, 20.557], [2.879, 3.99, 18.524], [5.086, 4.014, 23.426], [4.138, 0.32, 19.68], [6.556, 7.514, 22.041], [4.45, 4.09, 19.6], [1.305, 0.512, 22.035], [9.084, 0.514, 21.848], [9.044, 2.264, 23.803], [6.23, 9.264, 23.854], [1.302, 4.016, 22.029], [2.42, 9.262, 22.318], [3.789, 9.265, 23.792], [9.077, 4.227, 19.74], [3.642, 7.64, 19.758], [-0.161, 0.512, 23.43], [9.083, 4.016, 21.85], [5.081, 7.513, 23.427], [2.528, 1.675, 19.997], [-0.16, 4.013, 23.43], [0.17, 7.786, 18.995], [-0.163, 7.511, 23.433], [7.876, 2.621, 20.202], [0.986, 5.759, 23.853], [6.283, 8.267, 17.435], [0.986, 2.266, 23.846], [1.022, 1.796, 17.656], [5.193, 2.176, 19.944], [6.892, 2.1, 18.604], [2.422, 5.764, 22.321], [7.672, 9.264, 22.331], [3.789, 2.265, 23.791], [6.575, 10.191, 16.633], [6.23, 2.264, 23.85], [6.026, 10.291, 12.997], [2.712, 9.341, 20.239], [7.674, 2.264, 22.329], [9.205, 9.271, 18.578], [2.421, 2.265, 22.316], [8.365, 7.258, 17.879], [10.102, 3.176, 15.71], [9.084, 7.511, 21.848], [2.654, 7.56, 17.915], [1.578, 3.627, 17.105], [9.803, 9.403, 14.879], [3.831, 7.512, 21.839], [3.439, 10.269, 13.285], [0.911, 1.449, 19.316], [2.782, 8.738, 13.861], [8.981, 2.287, 12.341], [8.262, 3.699, 17.882], [1.371, 4.822, 13.04], [5.201, 8.943, 19.67], [0.757, 6.247, 19.338], [8.406, 9.171, 13.486], [7.686, 5.696, 20.114], [6.35, 10.234, 10.943], [0.268, 4.998, 18.194], [5.227, 0.879, 17.76], [9.299, 4.92, 14.176], [6.675, 8.654, 15.089], [0.036, -0.012, 19.369], [1.457, 3.558, 12.131], [1.365, 5.018, 15.551], [4.755, 4.998, 13.012], [3.151, 7.19, 13.132], [7.21, 1.882, 16.357], [2.333, 8.974, 17.023], [0.506, 4.234, 14.359], [8.598, 9.496, 16.512], [7.578, 7.384, 16.292]]}, "run_times": ["melt and quench of 2 cells with the learned potential PET-MAD, 64 runs (169 atoms): 3,076 to 5,686 s each on 4 vCPUs (AMD EPYC, Intel Xeon).", "r²SCAN relaxation, 127 runs (169 atoms): 107 to 1,197 s each on 16 vCPUs (AMD EPYC, Intel Xeon).", "HSE06 single point, 4 runs (169 atoms): 589 to 665 s each on 16 vCPUs (AMD EPYC)."]}